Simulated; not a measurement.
{"formula": "Ti6IrPt5", "space_group": "C2/m", "property": "electric field gradients and quadrupole couplings", "method": {"name": "r²SCAN", "program": "dft", "known_error": "These runs use the DFT code's usual PAW data, as the ground state did."}, "notes": ["The gradients are for atoms at rest. Vzz is the tensor's principal value of largest size. A coupling is the size of eQVzz/h, for the isotope's tabulated quadrupole moment Q (Stone, IAEA, INDC(NDS)-0833, 2021). A site's number counts its element's sites in the structure's order.", "Spin–orbit coupling is left out, which can move the gradients at and beside Ir and Pt. In our tests it moved some heavy elements' by next to nothing, and Bi's in Bi₂Se₃ by over half.", "The gradients are those of the magnetic state, whose order, uneven filling of the orbitals or slight distortion can give a site a gradient or an asymmetry that the structure's symmetry forbids. Where it makes a site's atoms differ, the largest is given. An NQR line leaves out the hyperfine field of that order, which would split it.", "The remaining notes are on the crystal's structure and ground state.", "r²SCAN can give a metal moments that are too large, or that the real one lacks, and can choose the wrong order."], "caution": "Some of these results are doubtful; see the notes after them.", "structure": {"cell": {"a": 13.647, "b": 5.661, "c": 4.752, "beta": 92.55}, "sites": [["Ti", "4g", 0, 0.2471, 0], ["Ti", "8j", 0.164, 0.2482, 0.6661], ["Ir", "2c", 0, 0, 0.5], ["Pt", "2d", 0, 0.5, 0.5], ["Pt", "4i", 0.1683, 0, 0.169], ["Pt", "4i", 0.3328, 0, 0.8322]], "relaxed_in": "r²SCAN", "starting_structure": "a calculated one from the Alexandria database"}, "values": {"sites": {"Ti1": {"Vzz_1e21_V_per_m2": 0.89, "asymmetry": 0.92, "isotope": "49Ti", "quadrupole_coupling_size_MHz": 5.33, "highest_NQR_line_MHz": 1.04}, "Ti2": {"Vzz_1e21_V_per_m2": 0.67, "asymmetry": 0.57, "isotope": "49Ti", "quadrupole_coupling_size_MHz": 4.02, "highest_NQR_line_MHz": 0.832}, "Ir": {"Vzz_1e21_V_per_m2": 5.44, "asymmetry": 0.31, "Vzz_axis": "towards a neighbouring Pt", "isotope": "191Ir", "quadrupole_coupling_size_MHz": 107, "highest_NQR_line_MHz": 54.5}, "Pt1": {"Vzz_1e21_V_per_m2": 7.59, "asymmetry": 0.9}, "Pt2": {"Vzz_1e21_V_per_m2": 4.54, "asymmetry": 0.32}, "Pt3": {"Vzz_1e21_V_per_m2": -4.73, "asymmetry": 0.79}}}, "ground_state": {"method": "r²SCAN", "program": "dft", "energy_above_hull_meV_per_atom": 21, "magnetic_order": "antiferromagnetic"}, "notes_on_the_results": {"notes": ["By Löwdin's projections in the DFT code, Ir's d orbitals hold 8.02 electrons, and dxy + dx²−y² − (dxz + dyz)/2 − dz² is +0.02, with z along the axis of Vzz. These counts move charge from anions to cations, so they compare only between sites with like neighbours, and to about 0.03 electron. A positive imbalance makes Vzz more positive, but uneven p orbitals, which aren't counted, often outweigh it.", "The gradient at Pt1, Pt2 and Pt3 is what is left of large parts that cancel.", "The gradient at Ir is less sure than the known error says.", "At Ti1, Ti2, Pt1, Pt2 and Pt3, a coarser mesh of k-points may change the gradient by up to a quarter, or by 0.04 × 10²¹ V/m² where it is small.", "We haven't compared a gradient at Pt1, Pt2 and Pt3 with measurement, so the known error doesn't cover it.", "Where the asymmetry is near 1, Vzz's sign and axis say little."]}, "run_times": {"this_property": ["r²SCAN single point with electric field gradients (24 atoms, 576 k-points, spin-polarised): 3.7 min on 16 vCPUs (Intel Xeon).", "r²SCAN single point with electric field gradients on a coarser k-mesh as a check (24 atoms, 270 k-points, spin-polarised): 12 min on 16 vCPUs (Intel Xeon).", "r²SCAN single point (24 atoms, 288 k-points, spin-polarised): 1.8 min on 16 vCPUs (AMD EPYC).", "Together these used 4.6 vCPU-hours."]}}